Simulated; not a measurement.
{"formula": "RbHg2InBr8", "space_group": "P-1", "property": "electric field gradients and quadrupole couplings", "method": {"name": "r²SCAN+rVV10", "program": "dft", "known_error": "These runs use's own PAW data, which differ from the ground state's."}, "notes": ["The gradients are for atoms at rest. Vzz is the tensor's principal value of largest size. A coupling is the size of eQVzz/h, for the isotope's tabulated quadrupole moment Q (Stone, IAEA, INDC(NDS)-0833, 2021). A site's number counts its element's sites in the structure's order.", "Spin–orbit coupling is left out, which can move the gradients at and beside Hg and In. In our tests it moved some heavy elements' by next to nothing, and Bi's in Bi₂Se₃ by over half.", "We haven't compared a gradient at Hg with measurement, so the known error doesn't cover it.", "The remaining notes are on the crystal's structure and ground state.", "The gap of a halide in r²SCAN+rVV10 is typically 25 to 35% too narrow, by our tests."], "caution": "Some of these results are doubtful; see the notes after them.", "structure": {"cell": {"a": 6.682, "b": 7.017, "c": 9.554, "alpha": 115, "beta": 93.51, "gamma": 98.33}, "sites": [["Rb", "1a", 0, 0, 0], ["Hg", "2i", 0.4957, 0.2468, 0.7862], ["In", "1b", 0, 0, 0.5], ["Br", "2i", 0.08, 0.7014, 0.2207], ["Br", "2i", 0.1769, 0.8217, 0.6516], ["Br", "2i", 0.3616, 0.2586, 0.5317], ["Br", "2i", 0.5036, 0.2769, 0.062]], "relaxed_in": "r²SCAN+rVV10", "starting_structure": "a calculated one from the Alexandria database"}, "values": {"sites": {"Rb": {"Vzz_1e21_V_per_m2": -3.74, "asymmetry": 0.16, "isotope": "87Rb", "quadrupole_coupling_size_MHz": 12.1, "highest_NQR_line_MHz": 6.07}, "Hg": {"Vzz_1e21_V_per_m2": -32.4, "asymmetry": 0.47, "Vzz_axis": "towards a neighbouring Br", "isotope": "201Hg", "quadrupole_coupling_size_MHz": 303, "highest_NQR_line_MHz": 157}, "In": {"Vzz_1e21_V_per_m2": -9.18, "asymmetry": 0.05, "isotope": "115In", "quadrupole_coupling_size_MHz": 171, "highest_NQR_line_MHz": 28.6}, "Br1": {"Vzz_1e21_V_per_m2": -20.9, "asymmetry": 0.78, "isotope": "79Br", "quadrupole_coupling_size_MHz": 156, "highest_NQR_line_MHz": 85.7}, "Br2": {"Vzz_1e21_V_per_m2": 27.1, "asymmetry": 0.56, "isotope": "79Br", "quadrupole_coupling_size_MHz": 202, "highest_NQR_line_MHz": 106}, "Br3": {"Vzz_1e21_V_per_m2": -31.9, "asymmetry": 0.81, "isotope": "79Br", "quadrupole_coupling_size_MHz": 238, "highest_NQR_line_MHz": 132}, "Br4": {"Vzz_1e21_V_per_m2": 37.7, "asymmetry": 0.2, "isotope": "79Br", "quadrupole_coupling_size_MHz": 282, "highest_NQR_line_MHz": 142}}}, "ground_state": {"method": "r²SCAN+rVV10", "program": "dft", "energy_above_hull_meV_per_atom": 39, "magnetic_order": "none"}, "notes_on_the_results": {"notes": ["Where the asymmetry is near 1, Vzz's sign and axis say little.", "The remaining notes are on the crystal's structure and ground state.", "The crystal's relaxation moved far from the starting structure."]}, "run_times": {"this_property": ["r²SCAN+rVV10 single point with electric field gradients (12 atoms, 120 k-points): 60 s on 4 vCPUs (Intel Xeon)."]}}